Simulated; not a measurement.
{"formula": "Ag6TaVS8", "space_group": "P-4m2", "property": "refractive index and optical absorption", "method": {"name": "r²SCAN+rVV10 by independent particles, moved to HSE06's gap, without excitons, local fields, phonons or spin–orbit coupling", "program": "dft", "known_error": "In our tests on 54 crystals with direct gaps over 1.2 eV, it missed the refractive index measured below the gap by 3% on average, while Abbe numbers were about a quarter too high, and absorption near the edge was often only half the measured."}, "notes": ["The onsets share the error of HSE06's gap. In our tests on nine compounds of Cu with an early transition metal, HSE06 was usually too wide, by 0.3 eV on average, and in two such oxides of Ag it was within 0.25.", "The remaining notes are on the crystal's structure and ground state.", "r²SCAN+rVV10 puts Cu's and Ag's filled d levels too high, so such a compound's gap is typically 0.6 to 1.1 eV too narrow, and can close."], "caution": "Some of these results are doubtful; see the notes after them.", "structure": {"cell": {"a": 8.437, "c": 5.973}, "sites": [["Ag", "1a", 0, 0, 0], ["Ag", "1b", 0.5, 0.5, 0], ["Ag", "4i", 0.2479, 0.2479, 0.5], ["Ta", "1c", 0.5, 0.5, 0.5], ["V", "1d", 0, 0, 0.5], ["S", "4j", 0.2159, 0, 0.2827], ["S", "4k", 0.2738, 0.5, 0.2752]], "relaxed_in": "r²SCAN+rVV10", "starting_structure": "a calculated one from the Open Quantum Materials Database"}, "values": {"refractive_index_at_long_wavelengths": 2.34, "electronic_permittivity": 5.49, "refractive_index_at_589_nm": 2.66, "birefringence_at_long_wavelengths": 0.0, "birefringence_at_589_nm": 0.002, "abbe_number": null, "onset_of_direct_absorption_at_1_per_μm_eV": 2.12, "onset_above_band_gap_eV": 0.25, "onset_of_direct_absorption_at_10_per_μm_eV": 2.64, "direct_absorption_at_589_nm_per_μm": 0.68, "efficiency_of_an_ideal_solar_cell_0.5_μm_thick_by_direct_absorption_percent": 17.3}, "ground_state": {"method": "r²SCAN+rVV10", "program": "dft", "energy_above_hull_meV_per_atom": 46, "magnetic_order": "none"}, "notes_on_the_results": {"notes": ["Every transition is moved up by 0.87 eV, which makes the least direct gap 2.03 eV, as in HSE06. The band gap in HSE06 is 1.87 eV, and without phonons nothing is absorbed between the two. The calculated cell is nearly 8 copies of a smaller one, whose bands it folds together, so the least direct gap here may be an indirect gap of that smaller cell.", "The transition across r²SCAN+rVV10's least direct gap, at Γ in this cell's folded zone, is forbidden or nearly so: its Kane energy 2|p|²/m is under 0.01 eV. The first transition at that point whose mean Kane energy is 1 eV or more lies 1.98 eV higher.", "The polarisations' onsets lie close together: their spread, from where one reaches 1 per μm to where all do, is 0.01 eV.", "Up to 9 eV, the mean ε₂, smoothed by 0.1 eV, has peaks of 3.2 at 3.5 eV, 7.1 at 4.7 eV, 5.7 at 5.7 eV and 5.0 at 8.2 eV.", "Light of 589 nm lies above the direct gap, so the index there is the real part of a complex one, which we haven't tested and which can change fast with the wavelength. The mean index rises by 0.2026 from 656 to 486 nm, for an Abbe number of 8.2, which doesn't count, since the crystal absorbs at or near those wavelengths.", "Sunlight (AM1.5G) offers 17.7 mA/cm² above the band gap of 1.87 eV, of which a film 500 nm thick on a mirror, with no reflection at its front, absorbs 12.0 by direct transitions. With only the radiative loss of a perfect absorber with that gap, a film's efficiency would be 17.3%."]}, "run_times": {"this_property": ["HSE06 single point with band energies (16 atoms, 54 k-points, bands at 4 k-points): 72 s on 16 vCPUs (AMD EPYC).", "r²SCAN+rVV10 single point with independent-particle optics, 2 runs (16 atoms, 54 k-points): 51 s (1 k-point for the optics, 35 empty bands) and 9.5 min (87 empty bands, k·p interpolation between the k-points) on 4 vCPUs (AMD EPYC).", "Together these used 60 vCPU-minutes."]}}